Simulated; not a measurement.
{"formula": "BaPr2In2O7", "space_group": "P4_2/mnm", "property": "lattice thermal conductivity", "of": {"temperature_K": 300}, "method": {"name": "the phonons' Boltzmann equation with three-phonon, four-phonon and isotope scattering, and wave-like tunnelling between branches, on forces from r²SCAN", "program": "Our DFT code, phono3py 4.13 and FourPhonon 1.3, with our own scripts for the force constants", "known_error": "In our test of r²SCAN near 300 K on 44 crystals that are bonded in three dimensions, it lay typically 13% above single crystals' measured values and 50% above polycrystals', and one in ten was off by a factor of 2."}, "notes": ["The crystal is taken as perfectly ordered, and any mixing of its elements on one kind of site, as in a solid solution, would usually lower the conductivity, and greatly if their masses differ widely.", "The conductivity is a mean over directions, for the perfect lattice as it is at 0 K, whether or not that survives to this temperature.", "The force constants were fitted to the forces in 30 randomly displaced supercells, with Born charges found by perturbation theory in our DFT code with r²SCAN.", "The strongest bonds set the cubic forces' share, which says little of a loosely held atom.", "The carriers' medians are weighted by the heat that each mode carries, and that of the free path needn't be the product of the other two. These medians follow whichever modes still carry the heat, so more scattering can raise them.", "Branches are counted from the lowest at each wavevector.", "The phonons' mesh has 75 wavevectors, and a listed mode's share of the heat is that of all its equivalent wavevectors together. The modes nearest Γ also stand for the longer waves that the mesh misses, so their shares, and those of the lowest frequencies, depend on the mesh.", "Tunnelling between branches is in the conductivity, and is left out of the shares of the heat and of the medians.", "The 4f levels of Pr, which scatter phonons and hold heat in a real crystal, are left out.", "Wavevectors q are in the reciprocal axes of the conventional cell.", "Our tests of these vibrations against measurement had no crystal with a partly filled 4f shell in the core.", "The remaining notes are on the crystal's structure and ground state.", "Pr is calculated as trivalent, with its 4f electrons held in the core, so their moment and levels are left out. Its PAW file is pslibrary's, regenerated with an added f projector that was set by agreement with VASP.", "Pr's filled 4f level can really lie above the anions' bands, and narrow the gap greatly.", "The gap in r²SCAN is usually too narrow, unless a real 4f level lies inside it."], "caution": "Some of these results are doubtful; see the notes after them.", "values": {"conductivity_W_per_m_K": 2.8, "conductivity_by_axis_W_per_m_K": {"a": 3.0, "b": 3.0, "c": 2.6}, "isotopically_pure_conductivity_W_per_m_K": 2.9, "conductivity_in_100_nm_grains_W_per_m_K": 2.2, "conductivity_by_axis_within_one_100_nm_grain_W_per_m_K": {"a": 2.4, "b": 2.4, "c": 1.7}, "frequency_below_which_heat_is_carried_in_100_nm_grains_cm-1": {"50%": 57, "90%": 227}, "percent_of_heat_by_the_lowest_three_branches_in_100_nm_grains": 44, "lattice_thermal_diffusivity_mm2_per_s": 1.2, "isochoric_heat_capacity_MJ_per_m3_K": 2.31, "heat_carriers": {"median_free_path_nm": 33, "median_speed_km_per_s": 2.5, "median_lifetime_ps": 13, "percent_of_heat_capacity_that_carries_half_the_heat": 0.52}, "frequency_below_which_heat_is_carried_cm-1": {"50%": 47, "90%": 178}, "percent_of_heat_by_frequency_cm-1": {"0 to 50": 59, "50 to 100": 22, "100 to 150": 6, "150 to 200": 5, "200 to 250": 2, "250 to 300": 1, "over 300": 5}, "percent_of_heat_by_branch": {"1": 18, "2": 27, "3": 11, "4": 5, "5": 3, "6": 7, "7 to 144": 29}, "modes_that_carry_the_most_heat": [{"branch": 2, "at": "q = (1/5, 0, 0)", "equivalent_wavevectors": 4, "frequency_cm-1": 34, "speed_km_per_s": 2.8, "lifetime_ps": 30, "percent_of_heat": 8.0}, {"branch": 3, "at": "q = (0, 0, 1/3)", "equivalent_wavevectors": 2, "frequency_cm-1": 29, "speed_km_per_s": 5.3, "lifetime_ps": 43, "percent_of_heat": 6.8}, {"branch": 2, "at": "q = (1/5, 0, 1/3)", "equivalent_wavevectors": 8, "frequency_cm-1": 36, "speed_km_per_s": 2.6, "lifetime_ps": 18, "percent_of_heat": 6.4}, {"branch": 1, "at": "q = (1/5, 0, 1/3)", "equivalent_wavevectors": 8, "frequency_cm-1": 34, "speed_km_per_s": 2.5, "lifetime_ps": 18, "percent_of_heat": 6.0}, {"branch": 1, "at": "q = (1/5, 0, 0)", "equivalent_wavevectors": 4, "frequency_cm-1": 33, "speed_km_per_s": 2.7, "lifetime_ps": 21, "percent_of_heat": 5.0}, {"branch": 1, "at": "q = (0, 0, 1/3)", "equivalent_wavevectors": 2, "frequency_cm-1": 16, "speed_km_per_s": 3.0, "lifetime_ps": 81, "percent_of_heat": 3.9}, {"branch": 2, "at": "q = (0, 0, 1/3)", "equivalent_wavevectors": 2, "frequency_cm-1": 16, "speed_km_per_s": 3.0, "lifetime_ps": 81, "percent_of_heat": 3.9}, {"branch": 2, "at": "q = (1/5, 1/5, 1/3)", "equivalent_wavevectors": 8, "frequency_cm-1": 47, "speed_km_per_s": 2.5, "lifetime_ps": 14, "percent_of_heat": 3.7}], "heat_capacity_weighted_anharmonic_linewidth_percent_of_frequency": 3.6, "cubic_forces_at_classical_thermal_displacements_percent_of_harmonic": 16, "four_phonon_percent_of_heat_carrying_phonons_scattering": 6, "tunnelling_percent_of_conductivity": 22}, "structure": {"cell": {"a": 5.926, "c": 20.67}, "sites": [["Ba", "4f", 0.241, 0.241, 0], ["Pr", "8j", 0.2237, 0.2237, 0.1847], ["In", "8j", 0.2417, 0.2417, 0.398], ["O", "4e", 0, 0, 0.0913], ["O", "4e", 0, 0, 0.366], ["O", "4g", 0.2971, 0.7029, 0], ["O", "8h", 0, 0.5, 0.1153], ["O", "8j", 0.3165, 0.3165, 0.2898]], "relaxed_in": "r²SCAN", "starting_structure": "a calculated one from the Materials Project"}, "ground_state": {"method": "r²SCAN", "program": "our DFT code", "energy_above_hull_meV_per_atom": 0, "magnetic_order_without_4f_moments": "none"}, "notes_on_the_results": {"notes": ["The conductivity would be 6% higher without four-phonon scattering, and unchanged in the relaxation-time approximation.", "Our own correction for the longest sound waves, which phono3py's mesh samples poorly, gives 10% of the conductivity.", "The grains' walls are taken to scatter every phonon. The conductivity in grains includes 0.61 W/(m K) of tunnelling, which was calculated again with the walls' scattering added to the modes' widths. The values by axis within one grain include tunnelling.", "Tunnelling isn't calculated again for the mean values without four-phonon scattering and with one isotope of each element, but is held at 0.61 W/(m K).", "By the fitted force constants, the lowest optical mode at Γ is 45 cm⁻¹, moving the atoms mostly perpendicular to c, with 58% of its kinetic energy on Pr, 27% on In and 14% on O; and the lowest mode of the waves that double the cell, at Z, is 24 cm⁻¹, moving the atoms mostly perpendicular to c, with 38% of its kinetic energy on Pr, 29% on In, 18% on Ba and 14% on O. Under 40 cm⁻¹ the fit can be off by tens of cm⁻¹, and can hide a weak instability. A mode can be low because its atoms are heavy, so these shares needn't show which atom is held most loosely.", "A separate calculation of its harmonic spectrum, by frozen waves, found no imaginary mode at its own wavevectors."]}, "run_times": {"this_property": ["Drawing of randomly displaced supercells: 3 s on 4 vCPUs (AMD EPYC).", "Our DFT code, r²SCAN single point, 34 runs: from 11 s (192 atoms, 1 k-point) to 2.2 min (240 atoms, 3 k-points) on 16 vCPUs, summing to 27 min.", "Our DFT code, r²SCAN DFPT permittivity and Born charges with their ground state (48 atoms, 16 k-points, 36-point k-mesh for the field's response in a reduced basis): 28 min on 16 vCPUs (Intel Xeon).", "phono3py and FourPhonon, phonon Boltzmann transport with three-phonon scattering and randomly sampled four-phonon processes, after a fit of force constants to given forces (48 atoms, 75 three-phonon q-points): 5.4 min on 16 vCPUs (AMD EPYC).", "Together these used 16 vCPU-hours."]}}